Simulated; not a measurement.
{"step": "Ir(EtCp)(chd)* → Ir(chd)* + (EtCp)*", "covered_by": "O*, 12 in the cell, or 7.4 a nm²", "abbreviations": {"EtCp": "ethylcyclopentadienyl, C7H9", "chd": "1,3-cyclohexadiene, C6H8"}, "face": "Ir(111)", "about": "Part of a network of reactions for the thermal atomic layer deposition of Ir on itself. The slab was cut from the crystal at rev-vdW-DF2's lattice (a = 3.859 Å), and is 11.1 Å thick, with its lowest 67% of atoms held. In rev-vdW-DF2's tests of this slab with Cl, CO and an adatom, a finer k-mesh than the energies' moved an energy of adsorption by up to 0.02 eV (1.0%), a wider cell (where the site was the same) by 0.05 eV (2.3%), and more held layers by 0.06 eV (2.9%), where the percentages are of those energies' mean size.", "method": "Plane-wave PAW DFT in our DFT code. rev-vdW-DF2 made the structures and vibrations, from starts that learned potentials proposed, and r²SCAN+rVV10, optB88-vdW and RPBE are single points on those structures. optB88-vdW is close kin to rev-vdW-DF2, so their agreement shows little. RPBE has no dispersion, so it binds large fragments too weakly, to the slab and to each other. A star marks what is adsorbed. Energies are electronic, with no zero-point energy unless they say so. PET-MAD ran with D3 dispersion. The slab is Ir150, with its lowest 100 atoms held, in a cell of 1.61 nm² by 32.5 Å, with a dipole correction. Its k-mesh is 2×2 shifted for structures and 3×3 shifted for energies, which are extrapolated from a Gaussian smearing of 0.2 eV. Each energy had a search for lower electronic states. rev-vdW-DF2's also tested for a magnet, and the other methods have spin only where it found one. In a bond or a structure the slab's atoms are marked (s) and the layer's (l), and z is from the slab's highest atom under the layer alone. Atoms count as bonded within 1.22 times the sum of their covalent radii plus 0.1 Å, and hollows of different stacking aren't told apart. Wavenumbers are with the slab held still, so by the reduced mass the stretch of a bond to one of its atoms is too low, by up to about half where that atom is much the lighter. The layer is held still too, so the stretch of a heavy atom's bond to one of its light atoms can be several times too low. The layer's copies are spectators, and whatever the equation names is added to them. Every structure has that same count, which stay whole on the slab but are arranged anew, and its energy is taken against the layer alone, as its own search arranged it, which needn't be the lowest way. What is added can squeeze the spectators into the rest of a small cell, which can cost more than on a wide face at this coverage. Only a metal atom that is added, bare or in a complex, may bond to spectators, and not if one of its ligands is their like. Any other bond to one counts as another species, and so as another step. Whether such a layer would form, or last at a process's temperature, isn't tested here. Each reactant and product is at its lowest found, in a cell of its own with the whole layer. But Ir(EtCp)(chd)* was sought by landing the free molecule, so a lower form may lie behind a barrier. A path may pass through such a form, and the values still count from the given one.", "the_layer_alone_in_rev-vdW-DF2": {"copies_by_their_bonds": {"O to 3 Ir": 12}}, "search": "The learned potential PET-MAD began 64 scans, tried tops in 160 further arrangements of the spectators, and refined the lowest. DFT tried 2 of its lowest paths, and a lower one may exist. Moves between sites, of the spectators too, are taken to be faster than the step.", "known_errors": ["Against 15 barriers of small molecules on Ru, Rh, Ir and NiAl, derived from measurements (three are those of functionals that match molecular beams, one of them RPBE), the mean absolute error was 0.41 eV (46% of the mean size) in rev-vdW-DF2, 0.50 (55%) in r²SCAN+rVV10, 0.35 (39%) in optB88-vdW and 0.16 (18%) in RPBE. On average rev-vdW-DF2 put the 7 from the gas 0.56 eV (77%) too low, the 5 splittings on the surface 0.29 eV (31%) too low and the 3 recombinations 0.28 eV (22%) too high. In rev-vdW-DF2, 29 differences between them of over 0.2 eV (0.87 on average) were 58% off, and 86% had the right sign. So rev-vdW-DF2 missed our pass mark (0.2 eV and 25%, with differences under 50% off and 85% right in sign). RPBE met it. Trends between faces are barely tested. No measured case had a halogen, a precursor or a large ligand, or was on Mo or a silicide.", "In all 26 whole reactions that were checked against tabulated enthalpies (of metal halides, carbonyls and RuO₄), all four methods put the way from the gaseous precursor to the film too far uphill, by a mean 1.6 to 1.9 eV a molecule (47% to 57% of the mean size). Their spread doesn't show this error, and how it's shared among the steps is unknown.", "That check is of clean faces. Among spectators only two values were checked, water's binding among O on Ru and CO's barrier to burning among O on Rh (with 0.44 of a layer, against the measured 0.5), and the mean absolute error was 0.18 eV (20% of the mean size) in rev-vdW-DF2, 0.33 (37%) in r²SCAN+rVV10, 0.18 (21%) in optB88-vdW and 0.27 (30%) in RPBE. These are too few for a pass.", "A lower arrangement may exist. A fragment that is no step's reactant has seldom had such a start.", "Of 161 random states and tops on covered faces, a search twice as long from another seed found one lower by over 0.1 eV for 29 (18%), by 1.12 eV at most, and only a higher one for 25. It found one for 1 of the 2 that had none.", "In 14 random cases with no spin in the narrower cells, VASP's r²SCAN+rVV10 gave the saddles' heights over their two ends within 0.008 eV of this program's on average (1.0% of their mean size), and 0.04 eV at worst."], "outcome": "On the lowest proposed path DFT couldn't converge this step's saddle, so the barrier is only an estimate, which may be too high or too low. The top is no stationary point: DFT relaxed it with its reacting coordinates held where PET-MAD's path was highest, and with springs on any other bond within the adsorbate that was about to part. ", "top_above_the_reactants_eV": {"clean": {"rev-vdW-DF2": 0.42, "r²SCAN+rVV10": 0.38, "optB88-vdW": 0.55, "RPBE": 1.06}}, "top_above_the_free_molecule_eV": {"clean": {"rev-vdW-DF2": -0.87, "r²SCAN+rVV10": -1.33, "optB88-vdW": -0.84, "RPBE": 1.61}}, "in_rev-vdW-DF2": {"apart": {"Ir(EtCp)(chd)*": "no bond to the slab"}, "at_the_top": {"bonds_to_the_slab_Å": {"Ir1–Ir(s)": [2.75, 2.75, 3.02], "C12–Ir(s)": [2.19]}, "own_bonds_Å": {"C2–C6": 1.53, "C6–C9": 1.5, "C9–C10": 1.37, "C10–C12": 1.47, "Ir1–C14": 2.48, "C12–C14": 1.53, "C9–C16": 1.43, "C14–C16": 1.4, "Ir1–C18": 2.13, "Ir1–C20": 2.15, "C18–C20": 1.44, "Ir1–C22": 2.2, "C20–C22": 1.43, "C22–C24": 1.51, "C24–C27": 1.54, "Ir1–C30": 2.22, "C18–C30": 1.43, "C27–C30": 1.52}, "bader_charge_e": 0.85, "bader_charges_e": {"Ir1": 0.57, "C2": 0.04, "C6": 0.07, "C9": -0.01, "C10": 0.01, "C12": -0.1, "C14": -0.12, "C16": -0.03, "C18": -0.08, "C20": -0.08, "C22": -0.08, "C24": 0.05, "C27": 0.05, "C30": -0.07}, "work_function_eV": {"the_layer_alone": 6.26, "with_it": 4.53}, "wavenumbers_cm-1": "16 32 50 59 84 87 102 111 129 136 153 170 212 247 255 278 288 334 336 353 437 453 536 551 556 592 633 641 749 761 776 793 827 835 844 859 868 876 878 912 921 930 972 986 989 997 1013 1019 1045 1048 1058 1077 1099 1114 1150 1186 1200 1205 1227 1249 1255 1290 1310 1312 1356 1365 1373 1374 1394 1419 1428 1448 1450 1453 1462 1548 2914 2927 2936 2944 2962 2962 2971 2987 3009 3018 3052 3054 3068 3086 3099 3105 3231", "to_the_nearest_spectators_Å": ["Ir1–O(l) 2.06", "H13–O(l) 2.07", "H19–O(l) 2.28"]}}, "notes": ["Ir(EtCp)(chd)* is bound differently on the clean face (C to 1 Ir), so the two faces' values are of unlike states.", "On the clean face, the saddle's mode hardly changes the reacting Ir–C distance, so it's mainly another motion, such as a turn, a slide or an approach to the slab.", "The two faces' tops are bound in unlike ways, so their difference includes a change of path.", "In RPBE the reactant lies above the free molecule at this structure, so barriers and rates from that state mean little there."], "doubts": ["The barrier to getting through the layer from the gas has no estimate here, and may be what limits this step.", "Some of these results are doubtful; see the notes after them."], "notes_on_the_results": {"doubts": ["Ir(EtCp)(chd)* has no bond to the surface, but a Bader charge of +0.50 e in rev-vdW-DF2. The energy of such a transfer of charge depends on the cell's area, and these functionals tend to overstate it.", "In rev-vdW-DF2 1 of 5 starts of Ir(EtCp)(chd)* didn't stay as they were. The lowest of those became IrH(cyclo[CCHCH2CH2CHCH])(EtCp)*, 0.23 eV below the given state, which may be short-lived."]}, "run_times": ["a search for a fragment's layers with the learned potential PET-MAD (179 atoms): 2,130 s on 16 vCPUs (AMD EPYC).", "anneals by molecular dynamics, and relaxations with a learned potential, and not DFT (162 atoms): 146 s on one shared H100.", "relaxations with a learned potential, and not DFT (162 atoms): 1 s on one shared H100.", "rev-vdW-DF2 relaxation of a slab in our DFT code, 4 runs (162 atoms): 179 to 242 s each on 16 vCPUs (AMD EPYC).", "a run of our DFT code that needed more memory, 3 runs (162 to 193 atoms): 199 to 604 s each on 16 vCPUs (AMD EPYC, Intel Xeon).", "rev-vdW-DF2 single point on a slab in our DFT code, with a search for lower electronic states, 2 runs (162 atoms): 723 to 805 s each on 32 vCPUs (AMD EPYC, Intel Xeon).", "a search for a fragment's poses with the learned potential PET-MAD (181 atoms): 1,815 s on 16 vCPUs (AMD EPYC).", "a search for a step's saddles with the learned potential PET-MAD, 2 runs (181 to 193 atoms): 5,127 to 12,948 s each on 16 vCPUs (AMD EPYC).", "a search for a fragment's poses among spectators with the learned potential PET-MAD (193 atoms): 830 s on 16 vCPUs (Intel Xeon).", "rev-vdW-DF2 search for a saddle and its ends in our DFT code, with the learned potential PET-MAD choosing the steps (193 atoms): 23,597 s on 16 vCPUs (AMD EPYC).", "r²SCAN+rVV10 single point on a slab in our DFT code, with a search for lower electronic states, 2 runs (162 to 193 atoms): 968 to 1,256 s each on 16 vCPUs (AMD EPYC, Intel Xeon).", "optB88-vdW single point on a slab in our DFT code, with a search for lower electronic states, 2 runs (162 to 193 atoms): 267 to 457 s each on 16 vCPUs (AMD EPYC, Intel Xeon).", "RPBE single point on a slab in our DFT code, with a search for lower electronic states, 2 runs (162 to 193 atoms): 201 to 441 s each on 16 vCPUs (AMD EPYC, Intel Xeon).", "rev-vdW-DF2 single point on a slab in our DFT code, with a search for lower electronic states (162 atoms): 91 s on 16 vCPUs (AMD EPYC).", "a run of our DFT code that needed more memory (193 atoms): 1,078 s on 32 vCPUs (AMD EPYC).", "rev-vdW-DF2 single point on a slab in our DFT code, with a search for lower electronic states (193 atoms): 669 s on 60 vCPUs (AMD EPYC).", "rev-vdW-DF2 force constants of an adsorbate by finite differences in our DFT code, 6 runs (193 atoms): 2,032 to 3,371 s each on 16 vCPUs (AMD EPYC, Intel Xeon)."]}